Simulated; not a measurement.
{"formula": "BiSc(PO4)2", "space_group": "P-3m1", "property": "spin–orbit splittings at the band edges", "method": {"name": "r²SCAN with spin–orbit coupling", "program": "dft", "known_error": "In our tests on 11 semiconductors with no atom heavier than tellurium, r²SCAN's split-off energies were typically 5% under the measured ones (in Carrier and Wei, arXiv:cond-mat/0403409), while its gaps are usually too narrow, and its spin splittings have had only one test against measurement (Sakano et al., arXiv:1205.3005)."}, "notes": ["The bands, and so the gap, were made self-consistent with spin–orbit coupling, with no atom moved.", "The crystal has an inversion, which with time reversal keeps every level twofold, so no band's spins are split.", "The remaining notes are on the crystal's structure and ground state.", "With spin–orbit coupling a gap in r²SCAN is usually too narrow, so it needn't be nearer the real one than the gap without."], "values": {"r²SCAN_gap_without_the_coupling_eV": 4.08, "r²SCAN_gap_with_the_coupling_eV": 3.18, "valence_top_at": "Γ", "conduction_bottom_at": "A", "valence_spin_splitting_meV": 0, "valence_spin_splitting_coefficient_α_eV_Å": 0, "conduction_spin_splitting_meV": 0, "conduction_spin_splitting_coefficient_α_eV_Å": 0}, "structure": {"cell": {"a": 5.178, "c": 6.727}, "sites": [["Bi", "1a", 0, 0, 0], ["Sc", "1b", 0, 0, 0.5], ["P", "2d", "1/3", "2/3", 0.2148], ["O", "2d", "1/3", "2/3", 0.9895], ["O", "6i", 0.1716, 0.8284, 0.2932]], "relaxed_in": "r²SCAN", "starting_structure": "a calculated one from the Alexandria database"}, "ground_state": {"method": "r²SCAN", "program": "dft", "energy_above_hull_meV_per_atom": 93, "magnetic_order": "none"}, "notes_on_the_results": {"notes": ["Without the coupling, neither edge is a threefold level that lies clear of the other bands, so no split-off energy is given.", "The remaining notes are on the crystal's structure and ground state.", "Without spin–orbit coupling, a wide gap in r²SCAN of an oxide of Bi is typically within about 10% of the measured edge of absorption."]}, "run_times": {"this_property": ["r²SCAN+SOC single point with band energies (12 atoms, 72 k-points, with a search for the band edges over many further k-points): 6 s on 16 vCPUs (AMD EPYC)."]}}